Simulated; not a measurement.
{"formula": "Mg3ZnO4", "space_group": "P-43m", "property": "second-order optical susceptibility", "method": {"name": "r²SCAN perturbation theory to third order, for the electrons at low frequency with the ions held", "program": "The DFT code, with our own scripts for the figures over directions", "known_error": "In our tests on 17 crystals with gaps over 1.5 eV in r²SCAN, a main entry was typically 15% from the one measured with infrared light and at worst 3 times it, in NaNO₂, and small entries were far rougher."}, "notes": ["The response has local fields but no excitons, and keeps r²SCAN's own gap, which is about 3.4 eV on its k-mesh, though a mesh can miss the band edges.", "d is half of χ⁽²⁾, in Voigt's notation with x, y and z along a, b and c. Symmetry, and Kleinman's at low frequency, gives the entries that aren't listed, and all change sign in the inverted crystal.", "A powder's d is Kurtz and Perry's root mean square over orientations, which ignores phase matching. The largest d is a size, without its sign.", "Miller's ratio is the powder's d over the cube of the mean linear susceptibility.", "A direction in square brackets is a lattice vector's.", "r²SCAN can make the gap of an oxide of Zn far too narrow and the electrons' response too large, as in our tests it made ZnO's d₃₃ three times what Zu et al. (arXiv:2304.14532) measured.", "The remaining notes are on the crystal's structure and ground state.", "The gap in r²SCAN is typically 20 to 30% too narrow, by our tests."], "caution": "The crystal's structure or ground state is in some doubt; see the notes after the results.", "values": {"powder_d_pm_per_V": 1.45, "largest_d_with_pump_and_harmonic_polarised_alike_pm_per_V": 1.98, "light_polarised_for_that_d": "along [111]", "d_pm_per_V": {"d14": -1.71}, "refractive_index": 1.767, "miller_ratio_pm_per_V": 0.152}, "structure": {"cell": {"a": 4.557}, "sites": [["Mg", "3c", 0, 0.5, 0.5], ["Zn", "1a", 0, 0, 0], ["O", "4e", 0.2518, 0.2518, 0.2518]], "relaxed_in": "r²SCAN", "starting_structure": "a calculated one from the Alexandria database"}, "ground_state": {"method": "r²SCAN", "program": "dft", "energy_above_hull_meV_per_atom": 107, "magnetic_order": "none"}, "notes_on_the_results": {"notes": ["The remaining notes are on the crystal's structure and ground state.", "Another structure of this formula, one from the Materials Project in space group Pm-3m, lies 85 meV per atom below the crystal."]}, "run_times": {"this_property": ["r²SCAN DFPT Raman tensors and χ⁽²⁾ with their ground state (8 atoms, 4×4×4 k-mesh, 5×5×5 k-mesh for the density and further k-points of its own for the field's response): 20 s on 16 vCPUs (AMD EPYC)."]}}